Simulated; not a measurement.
{"formula": "Y2TiInN", "space_group": "P4/mmm", "property": "relaxed structure and formation energy", "method": {"name": "r²SCAN", "program": "dft", "known_error": "On compounds other than oxides and halides in our tests, it missed measured formation enthalpies by 0.06 eV per atom and volumes by 1.6% on average. Its competing phases and elements may have used any of our builds. Put on one zero, their energies agreed within 0.13 meV per atom in nine of ten, but about one magnetic run in fifty ended in another state."}, "notes": ["A learned potential took the relaxation's first steps, and DFT finished it. No distortion of lower symmetry was looked for, except any that an order of spins or orbitals brings, so the crystal may be unstable against one.", "The hull is built from a list of measured and predicted phases of these elements, in the same method. Most of those were relaxed by a learned potential and then loosely by DFT, which in a few left the potential's cell as it was.", "In our tests the cohesive energies of 22 transition metals missed by 0.4 eV per atom on average, and a compound carries its elements' errors in proportion.", "The states at the Fermi level are averaged over about 0.1 eV.", "Our list of phases has no other structure of this formula, so none was compared.", "r²SCAN can give a metal moments that are too large, or that the real one lacks, and can choose the wrong order."], "values": {"formation_energy_eV_per_atom": -1.085, "energy_above_hull_meV_per_atom": 66, "cohesive_energy_eV_per_atom": 5.11, "band_gap_eV": 0.0, "states_at_fermi_level_per_eV_per_atom": 0.36, "unenhanced_sommerfeld_coefficient_mJ_per_K2_per_mol_of_atoms": 0.84, "density_g_per_cm3": 5.87, "volume_Å3_per_atom": 20.05, "magnetic_order": "ferromagnetic", "kind_of_order_is_decided_in_this_method": true, "net_moment_μB_per_formula_unit": 1.81, "dimensions_of_bonding": 3, "is_polar": false, "nearest_neighbours_Å": {"Ti–N": 2.07, "Y–N": 2.46, "Y–In": 3.22}, "neighbours": {"Y": "2 N at 2.46 Å (180° apart), 4 Ti at 3.22 Å, 4 In at 3.22 Å and 4 Y at 3.48 Å", "Ti": "2 N at 2.07 Å (180° apart), 8 Y at 3.22 Å and 4 In at 3.48 Å", "In": "8 Y at 3.22 Å and 4 Ti at 3.48 Å [cuboctahedron]", "N": "2 Ti at 2.07 Å (180° apart) and 4 Y at 2.46 Å [NTi₂Y₄ octahedron]"}, "lowest_mixture_of_other_formulas": [{"formula": "Y3InN", "space_group": "Pm-3m", "share_of_atoms": 0.5, "formation_energy_eV_per_atom": -1.178, "structure_is_by_analogy": true}, {"formula": "Ti2N", "space_group": "P4_2/mnm", "share_of_atoms": 0.3, "formation_energy_eV_per_atom": -1.458, "structure_is_from": "the Materials Project"}, {"formula": "YIn", "space_group": "Cmcm", "share_of_atoms": 0.2, "formation_energy_eV_per_atom": -0.621, "structure_is_by_analogy": true}], "energy_above_that_mixture_meV_per_atom": 66}, "structure": {"cell": {"a": 4.916, "c": 4.148}, "sites": [["Y", "2e", 0, 0.5, 0.5], ["Ti", "1a", 0, 0, 0], ["In", "1c", 0.5, 0.5, 0], ["N", "1b", 0, 0, 0.5]], "relaxed_in": "r²SCAN", "before_relaxation": {"source": "a calculated one from the Alexandria database", "space_group": "P4/mmm", "cell": {"a": 4.912, "c": 4.176}, "sites": [["Y", "2e", 0, 0.5, 0.5], ["Ti", "1a", 0, 0, 0], ["In", "1c", 0.5, 0.5, 0], ["N", "1b", 0, 0, 0.5]]}}, "notes_on_the_results": {"notes": ["The formation energy is relative to hcp Y (ferromagnetic in r²SCAN, unlike the real metal; the moments lower that metal by about 40 meV per Y atom), ω-Ti (lower in r²SCAN than its usual form), tetragonal In and N₂ molecules.", "The YIn in the mixture lies 17 meV per atom below a measured form, which is in space group Pm-3m (COD 1539397)."]}, "run_times": {"relaxation_and_ground_state": ["The learned potential PET-MAD, first guess at the structure, which DFT may not use (5 atoms): 11 s on 4 vCPUs (Intel Xeon).", "r²SCAN single point, 10 runs: from 6 s (5 atoms, 96 k-points, spin-polarised) to 31 s (10 atoms, 216 k-points, spin-polarised, light settings) on 4 vCPUs (Intel Xeon), summing to 3.0 min.", "r²SCAN single point, 2 runs (spin-polarised): 12 s (10 atoms, 448 k-points) and 13 s (20 atoms, 112 k-points, light settings) on 16 vCPUs (AMD EPYC).", "r²SCAN relaxation (5 atoms, 384 k-points, spin-polarised, 5 steps): 16 s on 4 vCPUs (Intel Xeon).", "r²SCAN relaxation, 2 runs (10 atoms, spin-polarised): 16 s (448 k-points, 4 steps) and 21 s (180 k-points, 5 steps) on 16 vCPUs.", "r²SCAN single point with band energies (5 atoms, 800 k-points, bands at 201 k-points, spin-polarised): 9 s on 16 vCPUs (AMD EPYC).", "Together these used 33 vCPU-minutes."]}}